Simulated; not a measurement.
{"material": "amorphous SiO₂/largely crystalline HfO₂ with an oxide layer of 75% Ti and 25% Mo", "family": "dipole layers between amorphous silica and largely crystalline hafnia", "design": {"dopant": "Ti", "codopant": "Mo", "share": 25}, "added_cations_1e14_per_cm2": {"Mo": 1.81, "Ti": 5.44}, "method": "Learned potentials made this structure. NEP89 quenched the two films, and PET-MAD relaxed them, and then, with every mass set to 25 u, melted the middle of the stack at 5000 K, held it at 3200 K for 4.5 ps, cooled it to 1400 K in 9 ps and then to 100 K, and relaxed it. r²SCAN at 500 eV (PAW, Γ point, dipole correction) then relaxed it for up to 12 steps, towards 0.12 eV/Å. Atoms tagged 0 stayed where the potentials put them, and those tagged 2 moved as one body. The undoped stacks' and crystalline oxides' values were calculated beforehand in the DFT code, with the same PAW files. A threshold shift is the vacuum step of a blank, which is the same stack with a layer of HfO₂, less this stack's.", "check_against_measurements": "This method missed its check: for six elements, differences between mean shifts were 0.32 V off, where 0.25 was allowed and predicting no change gives 0.44. That supports a large change's direction, and not its size. The other quantities are unchecked. No measured shift was compared for Mo. Measured with Ti alone, in other stacks: about +0.25 V for 1 nm of its oxide (Maeng et al., Applied Physics Letters 96, 082905, 2010).", "limits": "There is no silicon channel, gate metal or fixed charge, and the layer was put at the interface by hand. The potentials have no explicit long-range electrostatics. PET-MAD's energies favour large dipoles more than r²SCAN's do, so it probably exaggerates differences between layers. The slab's free faces can set its gap. The melt's height is fixed by an assumed volume for each oxide, which the added thickness mostly repeats.", "note": "This is one small glass. Its step scatters from glass to glass by 0.6 to 1.2 V, depending on the layer, so only the mean of many is a prediction. A state's shares are as the DFT code divides it among the atoms, and another division would give other shares.", "zero_of_the_shifts": "The blank only adds HfO₂ to HfO₂, which should shift nothing, yet its vacuum step lies 0.26 ± 0.05 V from that of the stack with no layer, for an unknown cause. So the zero of these shifts is unsure by about that much, and those from the blank were mostly more negative than the measured ones. This layer's mean shift is negative from the blank and positive from the stack with no layer, so the calculation doesn't show which way it moves a threshold.", "threshold_shift_of_all_cells_V": {"mean": -0.128, "standard_error": 0.061, "cells": 125, "mean_from_the_stack_with_no_layer": 0.131}, "r2SCAN": {"vacuum_step_hafnia_less_silica_eV": -2.1, "slab_gap_eV": 2.968, "highest_filled_state_shares": {"O": 0.95, "Si": 0.02, "Hf": 0.02, "Ti": 0.02, "Mo": 0.0}, "lowest_empty_state_shares": {"O": 0.35, "Si": 0.01, "Hf": 0.02, "Ti": 0.06, "Mo": 0.56}, "threshold_shift_V": 0.323, "largest_force_left_eV_per_angstrom": 0.098, "dopants": {"Mo": {"effective_coordination_number": 3.95, "oxygen_bond_angstrom": 1.786, "share_of_its_oxygens_on_Si": 0.11, "share_of_its_oxygens_on_Hf": 0.56}, "Ti": {"effective_coordination_number": 4.31, "oxygen_bond_angstrom": 1.86, "share_of_its_oxygens_on_Si": 0.36, "share_of_its_oxygens_on_Hf": 0.45}}, "Si_O_Si_bridges": 42, "oxygens_on_one_Si": 12, "O_O_bonds": 0}, "structure_from_the_learned_potentials": {"cell_angstrom": [10.5, 10.5, 30.0], "elements": "O O Si O Si Si Si O O O O Si O O O O O O O Si O Si O Si O Si Si O O Si O Si O O O O O Si O O Si O Si Si O O Si O O O O Si Si O O O Si O Si O O O O O O O O Si O Si Si O O O O O Hf O O Hf Hf Hf O O Hf O O O O O Hf O O Hf Hf Hf Hf O O O O O Hf O Hf O O O Hf O O O O O O O Hf Hf Hf Hf Hf O Hf Hf O O O O O O Hf O O Hf O O O Hf O O Hf O O O Ti O O O O Ti O O O O O Ti O O Ti O Mo O Ti O O Ti O O O Mo", "tags": "10101110010010010110101010010010010000111011101000000100111001110110001011212111111121122221121212111121122121122222111111212111111121111221111111111111111111111111111111", "positions_angstrom": [[3.68, 1.273, 10.034], [4.858, 1.587, 7.721], [4.856, 6.666, 9.635], [4.294, 5.002, 6.799], [0.459, 0.518, 12.489], [2.929, 1.64, 11.417], [5.268, 5.537, 13.88], [9.667, 4.363, 6.204], [8.791, 8.791, 8.347], [9.56, 1.241, 12.189], [9.619, 6.216, 7.867], [8.195, 3.984, 6.824], [3.924, 5.6, 10.465], [8.882, 0.385, 5.252], [7.023, 5.058, 6.468], [9.978, 6.361, 12.539], [2.601, 3.229, 5.988], [3.954, 1.091, 12.53], [8.062, 2.817, 10.744], [2.325, 1.642, 6.089], [1.25, 1.277, 13.676], [7.65, 1.052, 6.098], [5.844, 6.137, 16.919], [9.894, 7.629, 8.603], [1.929, 5.66, 12.22], [5.708, 5.776, 7.056], [1.197, 8.036, 6.328], [0.516, 7.624, 17.072], [0.794, 8.129, 7.925], [0.125, 5.529, 6.773], [5.701, 7.593, 10.665], [8.999, 10.402, 8.353], [2.305, 1.253, 7.692], [4.227, 4.749, 12.948], [0.942, 1.291, 5.346], [7.701, 0.554, 7.65], [5.988, 5.991, 8.644], [3.509, 1.893, 8.598], [4.63, 6.772, 14.737], [7.824, 8.335, 12.421], [3.21, 4.801, 11.71], [0.524, 9.231, 5.475], [6.292, 7.79, 12.175], [5.04, 7.378, 16.17], [9.38, 7.862, 15.197], [8.339, 3.732, 8.421], [0.856, 6.017, 13.371], [3.242, 3.494, 8.608], [4.696, 9.592, 7.164], [5.389, 7.23, 6.394], [7.774, 2.646, 6.045], [4.857, 0.524, 6.463], [4.173, 8.086, 7.072], [10.167, 4.567, 10.379], [3.883, 7.493, 8.566], [3.593, 0.827, 5.48], [8.612, 4.103, 9.972], [3.602, 7.718, 16.908], [9.602, 6.012, 11.0], [1.544, 5.079, 7.433], [6.196, 0.616, 5.565], [6.97, 0.734, 11.81], [2.74, 3.262, 11.446], [10.044, 7.333, 10.177], [0.556, 6.672, 5.707], [8.952, 0.436, 9.874], [0.404, 4.687, 14.24], [10.387, 0.167, 5.832], [2.803, 8.039, 6.211], [2.924, 4.26, 7.203], [8.338, 1.279, 11.135], [10.269, 0.291, 7.443], [2.635, 2.702, 22.085], [8.457, 0.942, 21.822], [6.099, 4.481, 22.924], [7.434, 9.312, 20.239], [1.824, 6.228, 23.901], [2.992, 7.95, 20.147], [5.402, 4.276, 18.676], [1.506, 6.095, 20.243], [5.311, 2.331, 19.255], [6.595, 9.432, 18.217], [8.237, 0.156, 17.556], [8.494, 7.939, 21.982], [9.509, 0.979, 23.678], [7.313, 2.954, 20.266], [9.588, 2.553, 19.084], [6.097, 0.981, 22.931], [8.295, 2.729, 24.025], [3.154, 7.979, 23.862], [6.987, 6.233, 22.306], [6.286, 6.343, 12.908], [7.993, 7.751, 18.123], [1.824, 9.725, 23.904], [4.072, 7.996, 21.974], [6.988, 2.73, 22.306], [8.963, 4.325, 19.807], [8.293, 6.223, 24.021], [5.357, 7.944, 18.989], [3.569, 1.506, 19.971], [1.33, 7.211, 14.351], [0.022, 10.253, 15.97], [9.511, 4.479, 23.666], [8.004, 2.658, 16.102], [4.344, 0.672, 16.166], [3.15, 0.977, 23.852], [0.073, 2.721, 22.962], [4.636, 10.197, 17.95], [6.988, 9.731, 22.309], [8.557, 4.435, 21.901], [5.107, 6.226, 21.255], [8.293, 9.725, 24.032], [0.072, 6.226, 22.965], [0.071, 9.725, 22.974], [6.097, 7.981, 22.933], [0.784, 4.474, 24.738], [4.058, 4.515, 22.019], [4.08, 0.979, 22.032], [6.513, 3.973, 16.632], [9.249, 6.54, 17.014], [1.76, 2.721, 20.153], [0.063, 4.822, 16.83], [9.509, 7.979, 23.674], [9.036, 7.926, 19.997], [3.152, 4.481, 23.85], [5.975, 8.699, 16.308], [10.346, 2.237, 15.686], [0.837, 1.07, 20.652], [2.871, 1.92, 15.937], [5.081, 2.759, 21.434], [6.166, 6.098, 18.953], [5.015, 9.743, 21.484], [0.784, 0.979, 24.748], [8.624, 0.945, 19.688], [2.213, 5.957, 18.349], [5.389, 2.243, 17.14], [2.608, 6.269, 22.06], [1.823, 2.726, 23.899], [0.783, 7.973, 24.746], [9.841, 9.767, 19.566], [1.279, 9.663, 20.298], [3.014, 4.488, 20.324], [2.576, 9.779, 22.01], [0.471, 4.346, 20.485], [1.438, 0.981, 15.413], [0.048, 9.51, 13.008], [8.271, 10.396, 14.589], [7.854, 4.952, 18.078], [5.559, 0.696, 14.653], [0.938, 8.522, 15.639], [8.406, 5.21, 15.583], [0.473, 7.815, 20.757], [6.587, 0.824, 19.246], [8.654, 3.37, 13.567], [5.88, 4.401, 14.845], [8.891, 0.839, 16.011], [1.539, 0.771, 11.301], [7.614, 6.2, 20.359], [8.951, 8.904, 13.75], [2.074, 9.721, 18.513], [9.427, 3.788, 14.982], [2.483, 9.894, 15.567], [5.543, 0.292, 12.904], [8.053, 5.533, 10.625], [2.011, 3.088, 18.141], [3.557, 8.684, 18.441], [9.928, 6.192, 19.096], [5.372, 8.989, 12.8], [2.843, 4.727, 15.894], [1.823, 4.621, 17.228]]}, "structure_after_r2SCAN": {"cell_angstrom": [10.5, 10.5, 30.0], "elements": "O O Si O Si Si Si O O O O Si O O O O O O O Si O Si O Si O Si Si O O Si O Si O O O O O Si O O Si O Si Si O O Si O O O O Si Si O O O Si O Si O O O O O O O O Si O Si Si O O O O O Hf O O Hf Hf Hf O O Hf O O O O O Hf O O Hf Hf Hf Hf O O O O O Hf O Hf O O O Hf O O O O O O O Hf Hf Hf Hf Hf O Hf Hf O O O O O O Hf O O Hf O O O Hf O O Hf O O O Ti O O O O Ti O O O O O Ti O O Ti O Mo O Ti O O Ti O O O Mo", "tags": "10101110010010010110101010010010010000111011101000000100111001110110001011212111111121122221121212111121122121122222111111212111111121111221111111111111111111111111111111", "positions_angstrom": [[3.673, 1.276, 10.04], [4.858, 1.587, 7.721], [4.9, 6.709, 9.64], [4.294, 5.002, 6.799], [0.514, 0.577, 12.607], [2.998, 1.662, 11.453], [5.404, 5.658, 13.932], [9.667, 4.363, 6.204], [8.791, 8.791, 8.347], [9.579, 1.174, 12.22], [9.619, 6.216, 7.867], [8.195, 3.984, 6.824], [4.046, 5.627, 10.525], [8.882, 0.385, 5.252], [7.023, 5.058, 6.468], [9.99, 6.244, 12.512], [2.601, 3.229, 5.988], [4.012, 1.083, 12.558], [8.114, 2.798, 10.767], [2.325, 1.642, 6.089], [1.238, 1.417, 13.778], [7.65, 1.052, 6.098], [6.191, 6.323, 16.997], [9.894, 7.629, 8.603], [1.965, 5.646, 12.128], [5.708, 5.776, 7.056], [1.197, 8.036, 6.328], [0.686, 7.677, 16.955], [0.794, 8.129, 7.925], [0.125, 5.529, 6.773], [5.762, 7.676, 10.636], [8.999, 10.402, 8.353], [2.305, 1.253, 7.692], [4.246, 4.916, 13.093], [0.942, 1.291, 5.346], [7.701, 0.554, 7.65], [5.988, 5.991, 8.644], [3.509, 1.893, 8.598], [4.935, 6.945, 14.82], [7.88, 8.425, 12.438], [3.327, 4.846, 11.768], [0.524, 9.231, 5.475], [6.359, 7.855, 12.152], [5.387, 7.558, 16.234], [9.362, 7.962, 15.207], [8.339, 3.732, 8.421], [0.903, 5.974, 13.286], [3.242, 3.494, 8.608], [4.696, 9.592, 7.164], [5.389, 7.23, 6.394], [7.774, 2.646, 6.045], [4.857, 0.524, 6.463], [4.173, 8.086, 7.072], [10.194, 4.54, 10.325], [3.883, 7.493, 8.566], [3.593, 0.827, 5.48], [8.633, 4.078, 9.964], [3.96, 7.884, 16.982], [9.626, 5.973, 10.962], [1.544, 5.079, 7.433], [6.196, 0.616, 5.565], [7.004, 0.722, 11.823], [2.919, 3.287, 11.527], [10.055, 7.321, 10.178], [0.556, 6.672, 5.707], [8.977, 0.428, 9.878], [0.586, 4.67, 14.248], [10.387, 0.167, 5.832], [2.803, 8.039, 6.211], [2.924, 4.26, 7.203], [8.377, 1.258, 11.145], [10.269, 0.291, 7.443], [2.953, 2.913, 22.2], [8.759, 1.126, 21.93], [6.412, 4.669, 23.034], [7.749, 9.528, 20.335], [2.137, 6.416, 24.011], [3.292, 8.14, 20.24], [5.744, 4.534, 18.817], [1.83, 6.284, 20.326], [5.631, 2.614, 19.431], [6.861, 9.601, 18.326], [8.47, 0.337, 17.711], [8.809, 8.138, 22.085], [9.822, 1.167, 23.789], [7.622, 3.127, 20.369], [9.952, 2.705, 19.302], [6.41, 1.169, 23.041], [8.608, 2.917, 24.135], [3.467, 8.167, 23.972], [7.3, 6.421, 22.416], [6.364, 6.389, 12.847], [8.248, 7.886, 18.263], [2.138, 9.913, 24.014], [4.38, 8.186, 22.082], [7.301, 2.918, 22.416], [9.298, 4.512, 19.928], [8.606, 6.411, 24.131], [5.637, 8.138, 19.11], [3.899, 1.723, 20.072], [1.338, 7.184, 14.239], [0.073, 10.344, 16.07], [9.824, 4.667, 23.776], [8.174, 2.78, 16.223], [4.722, 1.063, 16.348], [3.463, 1.165, 23.962], [0.386, 2.909, 23.072], [4.912, 10.339, 17.948], [7.301, 9.919, 22.419], [8.866, 4.604, 22.012], [5.422, 6.422, 21.38], [8.606, 9.913, 24.142], [0.385, 6.414, 23.075], [0.384, 9.913, 23.084], [6.41, 8.169, 23.043], [1.098, 4.662, 24.848], [4.358, 4.713, 22.13], [4.38, 1.161, 22.133], [6.814, 4.237, 16.686], [9.462, 6.638, 17.079], [2.045, 2.913, 20.265], [0.302, 4.932, 16.882], [9.823, 8.167, 23.784], [9.355, 8.116, 20.097], [3.465, 4.669, 23.96], [6.36, 8.842, 16.4], [10.494, 2.317, 15.825], [1.267, 1.227, 20.832], [2.966, 1.789, 16.15], [5.397, 2.952, 21.566], [6.524, 6.334, 19.047], [5.333, 9.932, 21.599], [1.097, 1.167, 24.858], [8.857, 1.119, 19.789], [2.474, 6.153, 18.407], [5.637, 2.55, 17.269], [2.922, 6.453, 22.169], [2.136, 2.914, 24.009], [1.096, 8.161, 24.856], [10.152, 9.982, 19.719], [1.603, 9.835, 20.39], [3.334, 4.673, 20.412], [2.903, 9.933, 22.126], [0.787, 4.555, 20.643], [1.553, 0.888, 15.468], [0.13, 9.579, 13.226], [8.331, 10.562, 14.682], [8.19, 5.12, 18.185], [5.665, 0.803, 14.682], [0.903, 8.55, 15.422], [8.612, 5.278, 15.657], [0.78, 7.991, 20.862], [6.798, 1.022, 19.352], [8.82, 3.346, 13.685], [6.059, 4.548, 14.908], [9.032, 0.975, 16.101], [1.591, 0.813, 11.416], [7.945, 6.377, 20.485], [8.922, 9.056, 13.824], [2.347, 9.874, 18.574], [9.639, 3.825, 15.054], [2.342, 9.739, 15.3], [5.599, 0.315, 12.946], [8.074, 5.503, 10.612], [2.27, 3.301, 18.247], [3.829, 8.839, 18.494], [10.245, 6.367, 19.194], [5.424, 9.015, 12.834], [3.101, 4.821, 15.974], [2.065, 4.803, 17.301]]}, "run_times": ["melt and quench of 2 cells with the learned potential PET-MAD, 64 runs (170 atoms): 2,052 to 5,872 s each on 4 vCPUs (AMD EPYC, Intel Xeon).", "r²SCAN relaxation, 127 runs (170 atoms): 117 to 719 s each on 16 vCPUs (AMD EPYC, Intel Xeon).", "HSE06 single point, 4 runs (170 atoms): 478 to 1,026 s each on 16 vCPUs (AMD EPYC, Intel Xeon)."]}